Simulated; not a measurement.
{"formula": "LiTiF4", "space_group": "Cmmm", "property": "magnetic ground state among collinear orders", "method": {"name": "r²SCAN+U (U = 1.4 eV on Ti)", "program": "dft", "known_error": "On oxides and halides with a U in our tests, it told rightly whether a magnet has a net moment or is an antiferromagnet in 158 of 184, missed measured ordered moments by 0.3 μB on average, and gave an order to 10 of 11 that really have none. Its competing phases and elements may have used any of our builds. Put on one zero, their energies agreed within 0.13 meV per atom in nine of ten, but about one magnetic run in fifty ended in another state."}, "notes": ["The moments are spins alone, and a site's is that within a sphere whose radius is about 0.4 of its atom's shortest bond.", "In our tests on five chlorides and bromides, the gap in r²SCAN with a U was up to 1.5 eV too narrow. We have tested no fluoride, whose gap may be several eV too narrow.", "A U can give moments to a compound with one d electron that really has none, as it does the metal SrVO₃, and VO₂, whose ions really pair."], "caution": "Some of these results are doubtful; see the notes after them.", "values": {"magnetic_order": "antiferromagnetic", "kind_of_order_is_decided_in_this_method": false, "net_moment_μB_per_formula_unit": 0.0, "site_moments_μB": {"Ti": [0.69, -0.69]}, "list_of_orders": [{"order": "spins opposed in none of the Ti–Ti pairs at 3.18 Å, all at 4.59 Å and none at 6.52 Å", "energy_meV_per_magnetic_atom": 0.0}, {"order": "spins opposed in none of the Ti–Ti pairs at 3.18 Å, 3/4 at 4.59 Å and half at 6.52 Å", "energy_meV_per_magnetic_atom": 0.0}, {"order": "spins opposed in none of the Ti–Ti pairs at 3.18 Å, half at 4.59 Å and none at 6.52 Å", "energy_meV_per_magnetic_atom": 0.0}, {"order": "spins opposed in none of the Ti–Ti pairs at 3.18 Å, half at 4.59 Å and all at 6.52 Å", "energy_meV_per_magnetic_atom": 0.0}, {"order": "parallel spins", "energy_meV_per_magnetic_atom": 0}, {"order": "the ground state's order (spins opposed in all of the Ti–Ti pairs at 3.18 Å, all at 4.59 Å and none at 6.52 Å)", "energy_meV_per_magnetic_atom": 0.4}]}, "structure": {"cell": {"a": 6.452, "b": 6.55, "c": 3.157}, "sites": [["Li", "2a", 0, 0, 0], ["Ti", "2c", 0.5, 0, 0.5], ["F", "4h", 0.2064, 0, 0.5], ["F", "4i", 0, 0.3034, 0]], "relaxed_in": "r²SCAN+U (U = 1.4 eV on Ti)", "starting_structure": "a calculated one, made by putting other elements into a structure from the Materials Project or the Crystallography Open Database and relaxing it with the learned potential PET-OMat"}, "ground_state": {"method": "r²SCAN+U", "program": "dft", "energy_above_hull_meV_per_atom": 0}, "notes_on_the_results": {"notes": ["The lowest orders lie so close that the rougher and the final runs rank them differently, so the kind of order isn't decided.", "By their coarse meshes of k-points, the list's energies can be several meV off.", "The lowest orders that were compared lie within 1 meV per magnetic atom of each other, so in this method the crystal would order only below about 10 K, if at all, unless other pairs of spins couple more strongly.", "Spins are opposed in all of the Ti–Ti pairs at 3.16 Å.", "This is the lowest state found from 12 collinear starts. The list's distances and energies, per Ti, are from rougher runs with fewer k-points, on the structure relaxed from parallel spins. With the two compared states relaxed and with the full k-points, this state lies 0.7 meV per Ti below parallel spins. The order that is lowest in the list has no final run to set against this one, so the pattern of the opposed spins is in doubt. The list leaves out further states, from +0.2 up.", "The electrons with a U may settle in several states, and this is the lowest that a search found in this cell."]}}